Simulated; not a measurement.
{"title": "Diffusion of Ga through TiSi₂, by Si vacancies", "series": ["Ga in silicides, on a non-metal's site", "Guests in TiSi₂, on the Si site"], "method": "Plane-wave PAW DFT in our DFT code, in a neutral periodic cell of the ideal crystal, of fixed size, at 0 K, with no zero-point energy or spin–orbit coupling. The learned potential PET-OMat-S 1.0 proposed starting structures, and gives none of the values. r²SCAN relaxed them with quicker settings: a 2×2×2 k-mesh, a smearing of 0.2 eV, coarser grids, larger cores for a host's late metals, and plane waves that fade out around 390 eV. r²SCAN's energies are single points at those structures, on a 6×6×5 mesh (interpolated from a coarser one) with that cutoff at 390 eV and a search for lower electronic and magnetic states, and are extrapolated from a smearing of 0.1 eV to none. PBEsol, RPBE and optB86b-vdW gave single points on the coarse mesh, with spin only where r²SCAN has moments and with those structures stretched to each one's own lattice, and take r²SCAN's correction for the mesh.", "search": "The potential found 26 forms and tried 73 paths between them. r²SCAN then made 17 relaxations, screened the saddles that could matter by single points, and made 10 climbing-image elastic bands, from bent starts. No saddle's vibrations were calculated. The search allows one vacancy, within 5.5 Å of the guest, and at most one host atom on a wrong site, so it leaves out clusters of vacancies. This is diffusion through the perfect lattice, while in a real film grain boundaries are often much faster.", "definitions": "The migration barrier is the highest saddle of the lowest path found on which the guest can travel without end, over the defect's lowest form. The pair has to travel as a whole, so the vacancy must also get round the guest, or leave it and come back. A binding energy is positive where the two attract. The activation energies are the highest saddle over the lone guest on its site, with and without the cost of making the vacancy, and hold at low temperature while few guests are paired. But where a vacancy costs less than the binding energy, most guests on these sites are paired in equilibrium, so the one with equilibrium vacancies counts from the pair, and equals the migration barrier. Clusters aren't allowed for. A guest that prefers another sort of site has to pay that difference too. A removed host atom goes to a reservoir at either of two limits. Each is where the host meets that pure element (hexagonal close-packed Ti; diamond-cubic Si) or, if that comes first, where the other element's vacancies cost nothing. Each method has its own limits, which are named as in r²SCAN. These are outer bounds, which ignore antisites, the host's other compounds and any that the guest would form. A relaxation volume is by how much the defect would swell the crystal at a fixed shape (which the bulk modulus also assumes), and directions are on the conventional cell's three axes.", "known_errors": "Against measurements, the main method's activation energies with equilibrium vacancies, taken at a pure element's chemical potential or midway between the two and not at these records' narrower limits, were 51% off on average (2.25 eV, and at worst 101% too high, for Mo in MoSi₂) for 10 cases in TiC, ZrC, NbC, NiAl, MoSi₂, TiSi₂, CoSi₂ and TiN, and 9 were too high. That misses our mark for the values. The other functionals erred alike. The cell's size and the search's limits explain a part. The rest, which wasn't tested, is probably that real samples are off stoichiometry, and diffuse by clusters of defects or along boundaries. So diffusion in a real film may be many decades faster. The barrier wasn't checked apart from the other terms. In tests, a final mesh 1.6 times as dense moved 9 barriers by 0.01 eV on average (0.4% of their size, and 0.03 eV at most), and 21 vacancies' formation energies by 0.03 eV on average (1.4% of their size, and 0.13 eV at most). Cells of twice the size moved 14 barriers by 0.09 eV on average (3.0% of their size, and 0.39 eV at most), and 12 vacancies' formation energies by 0.07 eV on average (2.3% of their size, and 0.29 eV at most). VASP in our DFT code's place moved 7 barriers by 0.01 eV on average (0.3% of their size, and 0.02 eV at most), and 4 vacancies' formation energies by 0.01 eV on average (0.3% of their size, and 0.02 eV at most). The search can miss a lower path or form. Of 53 routes that a test searched again, twice as hard and with other potentials, 4 ended with a saddle or a resting form over 0.1 eV lower, and 2 with one that much higher, by up to 23% of the barrier. Binding energies are less sure in proportion. The denser mesh moved 7 of them by 0.03 eV on average (9% of their size, and 0.06 eV at most), and the larger cells moved 10 by 0.04 eV (10%, and 0.14 eV at most).", "host": {"name": "TiSi₂", "structure": "the C54 phase", "space_group": "Fddd (70)", "r²SCAN lattice constants, Å": [4.779, 8.227, 8.523], "r²SCAN bulk modulus, GPa": 151, "supercell": "96 sites, at least 11.85 Å from their images", "formation energy, eV per atom": {"r²SCAN": -0.53, "PBEsol": -0.67, "RPBE": -0.52, "optB86b-vdW": -0.55}, "r²SCAN mean Bader charges, e": {"Ti": 1.25, "Si": -0.62}, "r²SCAN chemical potentials, in eV from the pure elements'": {"Ti-rich": {"Ti": 0.0, "Si": -0.79}, "Si-rich": {"Ti": -1.59, "Si": 0.0}}}, "values": {"migration barrier, eV": {"r²SCAN": 0.63, "PBEsol": 0.72, "RPBE": 0.65, "optB86b-vdW": 0.6}, "vacancy's formation energy, eV": {"against pure Si": {"r²SCAN": 2.46, "PBEsol": 2.91, "RPBE": 2.34, "optB86b-vdW": 2.54}, "Ti-rich": {"r²SCAN": 1.67, "PBEsol": 1.91, "RPBE": 1.56, "optB86b-vdW": 1.72}, "Si-rich": {"r²SCAN": 2.46, "PBEsol": 2.91, "RPBE": 2.34, "optB86b-vdW": 2.54}}, "activation energy with equilibrium vacancies, eV": {"Ti-rich": {"r²SCAN": 2.19, "PBEsol": 2.52, "RPBE": 2.09, "optB86b-vdW": 2.21}, "Si-rich": {"r²SCAN": 2.98, "PBEsol": 3.52, "RPBE": 2.87, "optB86b-vdW": 3.03}}, "binding energy of the lowest pair, eV": {"r²SCAN": 0.11, "PBEsol": 0.11, "RPBE": 0.12, "optB86b-vdW": 0.11}, "activation energy at a fixed concentration of vacancies, eV": {"r²SCAN": 0.52, "PBEsol": 0.61, "RPBE": 0.53, "optB86b-vdW": 0.49}, "r²SCAN binding energy of a pair 5.32 Å apart, partly with the quicker settings, eV": -0.01, "the path's highest hop that moves the guest": {"in which": "the guest moves 2.58 Å", "its top over the lowest pair, eV": {"r²SCAN": 0.6, "PBEsol": 0.67, "RPBE": 0.62, "optB86b-vdW": 0.57}}, "directions": "That barrier is for travel within the (0 0 1) plane or any equivalent. A vacancy that goes further than 5.5 Å from the guest wasn't tried, and might open more directions at that barrier.", "migration barrier in all three dimensions (an upper bound), eV": {"r²SCAN": 0.82, "PBEsol": 0.83, "RPBE": 0.77, "optB86b-vdW": 0.75}, "agreement": "r²SCAN, PBEsol, RPBE and optB86b-vdW put the migration barrier from 0.60 to 0.72 eV, a spread of 19% of r²SCAN's value."}, "rates": {"about": "Each is log₁₀ of a rate in s⁻¹, as ν exp(−E/kT) with that functional's energy. ν is 3.4 THz, the frequency in a sine-shaped well of the limiting hop's r²SCAN height, length and mass. That leaves out the entropy and the number of equivalent hops, which can add two or more decades, and an error of 0.1 eV is 0.75 decades at 400 °C.", "one pair's passages over the highest saddle": {"100 °C": {"r²SCAN": 4.0, "PBEsol": 2.8, "RPBE": 3.8, "optB86b-vdW": 4.4}, "400 °C": {"r²SCAN": 7.8, "PBEsol": 7.1, "RPBE": 7.7, "optB86b-vdW": 8.1}, "800 °C": {"r²SCAN": 9.6, "PBEsol": 9.1, "RPBE": 9.5, "optB86b-vdW": 9.7}}}, "the lowest form, in r²SCAN": {"form": "The guest is on a site of Si, 0.04 Å from its centre. Empty site: Si (2.5 Å from the guest).", "guest's nearest atoms' distances, Å": {"Si": [2.58, 2.7, 2.73, 2.77, 3.07, 3.11, 3.17, 3.22], "Ti": [2.6, 2.61, 2.77, 2.79, 2.8]}, "guest's Bader charge, e": -0.29, "guest's Bader volume, Å³": 16.5, "guest's moment, μB": 0.0, "relaxation volume, Å³": 3.1, "atoms around the guest (x y z from it, Å)": "Si -1.19 0.65 2.19; Ti -1.24 -0.74 -2.16; Ti 1.22 -0.70 2.20; Si 0.04 2.70 0.04; Si 2.36 -1.38 0.01; Si -2.38 -1.42 0.02; Ti -2.41 1.37 0.04; Ti 2.44 1.37 0.05; Ti 0.01 -2.80 0.02; Si -1.10 1.99 -2.06; Si 1.19 -1.96 -2.10; Si -1.17 -2.02 2.14; Si 1.20 2.06 2.17"}, "the highest saddle, in r²SCAN": {"on a hop in which": "an atom of Si moves 2.67 Å", "that atom's nearest atoms' distances, Å": {"Si": [2.3, 2.41], "Ti": [2.5, 2.52, 2.54, 2.71]}, "guest's nearest atoms' distances, Å": {"Si": [2.53, 2.61, 2.79, 2.8, 3.1, 3.16, 3.21, 3.25], "Ti": [2.56, 2.6, 2.75, 2.76, 2.86]}, "guest's Bader charge, e": -0.43, "guest's Bader volume, Å³": 16.7, "guest's moment, μB": 0.0, "relaxation volume, Å³": 6.4, "atoms around the guest (x y z from it, Å)": "Si 1.14 0.72 -2.14; Ti 1.18 -0.66 2.17; Ti -1.30 -0.64 -2.16; Si -1.28 0.70 2.16; Ti 2.29 1.51 0.01; Ti -0.11 -2.76 0.00; Si -0.10 2.79 0.00; Si -2.45 -1.35 0.01; Ti -2.48 1.42 0.02; Si 1.06 -1.97 -2.14; Si -1.26 -1.97 2.13; Si 1.08 2.13 2.14; Si -1.27 2.13 -2.11"}, "path": {"about": "Energies here are r²SCAN's with the quicker settings, over form A, which is the lowest with the final ones. These hops can be repeated without end, and each round advances the guest by 2.39 Å along [1 0 0] on average.", "forms": {"A": {"energy, eV": 0.0, "form": "The guest is on a site of Si, 0.04 Å from its centre. Empty site: Si (2.5 Å from the guest)."}, "B": {"energy, eV": 0.06, "form": "The guest is on a site of Si, 0.18 Å from its centre. Empty site: Si (2.5 Å from the guest)."}, "C": {"energy, eV": 0.14, "form": "The guest is on a site of Si, 0.02 Å from its centre. Empty site: Si (4.8 Å from the guest)."}, "D": {"energy, eV": 0.12, "form": "The guest is on a site of Si, 0.04 Å from its centre. Empty site: Si (5.5 Å from the guest)."}, "E": {"energy, eV": 0.15, "form": "The guest is on a site of Si, 0.03 Å from its centre. Empty site: Si (4.8 Å from the guest)."}, "F": {"energy, eV": 0.24, "form": "The guest is on a site of Si, 0.11 Å from its centre. Empty site: Si (2.7 Å from the guest)."}}, "hops": [{"from": "B", "to": "C", "in which": "an atom of Si moves 2.63 Å", "top, eV": 0.45}, {"from": "C", "to": "D", "in which": "an atom of Si moves 2.66 Å", "top, eV": 0.52}, {"from": "D", "to": "E", "in which": "an atom of Si moves 2.57 Å", "top, eV": 0.41}, {"from": "E", "to": "F", "in which": "an atom of Si moves 2.67 Å", "top, eV": 0.63}, {"from": "F", "to": "F", "in which": "the guest moves 2.58 Å", "top, eV": 0.59}, {"from": "F", "to": "E", "in which": "an atom of Si moves 2.67 Å", "top, eV": 0.63}, {"from": "E", "to": "D", "in which": "an atom of Si moves 2.57 Å", "top, eV": 0.41}, {"from": "D", "to": "C", "in which": "an atom of Si moves 2.66 Å", "top, eV": 0.52}, {"from": "C", "to": "B", "in which": "an atom of Si moves 2.63 Å", "top, eV": 0.45}]}, "run_times": ["r²SCAN relaxation of the perfect supercell, in our DFT code (96 atoms): 31 s on 16 vCPUs (AMD EPYC).", "r²SCAN single points at the full cutoff, on the fine mesh with a search for lower electronic states, and on the coarse mesh, in our DFT code, 9 runs (95 to 96 atoms): 373 to 1,717 s each on 16 vCPUs (AMD EPYC, Intel Xeon).", "single points in PBEsol, RPBE, optB86b-vdW, in our DFT code, 4 runs (95 to 96 atoms): 45 to 1,095 s each on 8 vCPUs (AMD EPYC, Intel Xeon).", "relaxations of a reference crystal or molecule in each functional, in our DFT code, 8 runs (2 to 8 atoms): 5 to 217 s each on 8 vCPUs (AMD EPYC, Intel Xeon).", "a search for forms and paths with the learned potential PET-OMat-S 1.0, which only proposes structures (95 atoms): 256 s on 8 vCPUs (Intel Xeon).", "a stretch of the search for the lowest path, which is many r²SCAN relaxations and elastic bands, in our DFT code, 2 runs (95 atoms): 819 to 2,724 s each on 16 vCPUs (Intel Xeon).", "a search for single sites' forms with the learned potential PET-OMat-S 1.0, which only proposes structures, 2 runs (95 to 96 atoms): 52 to 204 s each on 4 vCPUs (AMD EPYC).", "r²SCAN relaxations of one site, in our DFT code, 2 runs (95 to 96 atoms): 64 to 213 s each on 8 vCPUs (AMD EPYC, Intel Xeon)."]}